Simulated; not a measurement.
{"formula": "AgMgAsO4", "space_group": "I-4", "property": "piezoelectric response", "method": {"name": "r²SCAN, from the Berry phases and stresses of strained cells, the Born charges and the vibrations at Γ, at 0 K", "program": "dft", "known_error": "In our tests of r²SCAN on three crystals like wurtzite, d₃₃ was 2 to 20% from the measured one, and a soft crystal's coefficients, or those whose electrons' and atoms' parts largely cancel, can be much further off."}, "notes": ["The coefficients are the independent ones of one domain, in Voigt's notation, with x along a and y in the plane of a and b. e is for a held strain, and d for a free crystal. Both change sign in the inverted crystal.", "The remaining notes are on the crystal's structure and ground state.", "r²SCAN puts Cu's and Ag's filled d levels too high, so such a compound's gap is typically 0.8 to 1.5 eV too narrow, and can close."], "structure": {"cell": {"a": 5.25, "c": 7.857}, "sites": [["Ag", "2a", 0, 0, 0], ["Mg", "2b", 0, 0, 0.5], ["As", "2c", 0, 0.5, 0.25], ["O", "8g", 0.1494, 0.2806, 0.3713]], "relaxed_in": "r²SCAN", "starting_structure": "a calculated one from the Alexandria database"}, "values": {"largest_longitudinal_e_C_per_m2": 0.25, "largest_longitudinal_d_pC_per_N": 7.1, "largest_shear_d_pC_per_N": 15.9, "size_of_hydrostatic_d_pC_per_N": 0.0, "largest_longitudinal_g_mV_m_per_N": 123, "largest_thickness_coupling_k2_percent": 1.3, "largest_shear_thickness_coupling_k2_percent": 5.0, "largest_clamped_film_e31f_C_per_m2": 0.32, "largest_harvesting_figure_GPa": 1.8, "e_C_per_m2": {"e14": -0.17, "e15": -0.04, "e31": -0.01, "e36": -0.3}, "d_pC_per_N": {"d14": -10.4, "d15": -2.3, "d31": 0.4, "d36": -15.8}, "elastic_constants_GPa": {"C11": 89.3, "C12": 53.3, "C13": 59.0, "C33": 71.8, "C44": 16.8, "C66": 18.8, "C16": 1.8}}, "ground_state": {"method": "r²SCAN", "program": "dft", "energy_above_hull_meV_per_atom": 55, "magnetic_order": "none"}, "notes_on_the_results": {"notes": ["The longitudinal e is largest in size along (x, y, z) = (0.62, 0.53, 0.58), at −0.25 C/m². Of that, +0.36 comes from the electrons with the atoms held, and −0.61 from the atoms' shifts.", "A plate's most nearly longitudinal thickness vibration has a coupling k² of up to 1.3%, with the plate's normal along (x, y, z) = (0.61, 0.54, 0.57). Along it, the static permittivity with the cell held is 6.3, and the stiffness against stretching is 89 GPa. A shear thickness vibration's k² is up to 5.0%, with the normal along (x, y, z) = (0.02, 0.72, 0.69). Its motion is along (x, y, z) = (1.00, −0.07, 0.06), with an e of 0.24 C/m² in size and a stiffness at zero field of 18.0 GPa. The static permittivity along that normal is 6.6.", "In a film that its substrate holds in the plane, the transverse coefficient e₃₁,f, which is the charge on its faces for a stretch in the plane, is up to 0.32 C/m² in size, with the film's normal along (x, y, z) = (0.59, 0.53, 0.61). With that normal, e₃₁,f is +0.32 C/m² for a stretch along (x, y, z) = (0.76, −0.62, −0.20), against +0.23 for one across that. Of the +0.32, −0.43 comes from the electrons with the atoms held, and +0.75 from the atoms' shifts. The harvesting figure e₃₁,f²/ε is up to 1.8 GPa, with the normal along (x, y, z) = (0.60, 0.55, 0.58), where the film's relative permittivity is 6.4.", "In size, the largest longitudinal d is 7.1 pC/N, along (x, y, z) = (0.61, 0.55, 0.58). The largest voltage coefficient g of a plate with electrodes on its faces, which is d over the free crystal's permittivity, both along its normal, is 123 mV m/N, along (x, y, z) = (0.63, 0.57, 0.53). The largest shear coefficient of any cut is 15.9 pC/N in size, with the field along c, and the shear in the plane normal to the field. The crystal isn't polar, so an equal pressure on all sides gives no polarisation."]}, "run_times": {"this_property": ["r²SCAN DFPT Γ-point phonons, permittivity and Born charges with their ground state (7 atoms, 5×5×5 k-mesh, further k-points of its own for the field's response): 15 s on 16 vCPUs (AMD EPYC).", "r²SCAN single point with Berry-phase polarisation, 5 runs (7 atoms, 5×5×5 k-mesh): 7 to 14 s each on 4 vCPUs (AMD EPYC), summing to 47 s.", "Together these used 7.1 vCPU-minutes."]}}